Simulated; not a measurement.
{"formula": "SrAg2Zn2", "space_group": "I4/mmm", "property": "relaxed structure and formation energy", "method": {"name": "r²SCAN", "program": "dft", "known_error": "On alloys and other crystals with few anions or none in our tests, it missed measured formation enthalpies by 0.05 eV per atom and volumes by 1.5% on average. Its competing phases and elements may have used any of our builds. Put on one zero, their energies agreed within 0.13 meV per atom in nine of ten, but about one magnetic run in fifty ended in another state."}, "notes": ["A learned potential took the relaxation's first steps, and DFT finished it. No distortion of lower symmetry was looked for, except any that an order of spins or orbitals brings, so the crystal may be unstable against one.", "The hull is built from a list of measured and predicted phases of these elements, in the same method. Most of those were relaxed by a learned potential and then loosely by DFT, which in a few left the potential's cell as it was.", "In our tests the cohesive energies of 22 transition metals missed by 0.4 eV per atom on average, and a compound carries its elements' errors in proportion.", "The states at the Fermi level are averaged over about 0.1 eV.", "The formation energy is relative to fcc Sr (ferromagnetic in r²SCAN, unlike the real metal; the moments lower that metal by about 8 meV per Sr atom), fcc Ag and hcp Zn."], "values": {"formation_energy_eV_per_atom": -0.184, "energy_above_hull_meV_per_atom": 63, "cohesive_energy_eV_per_atom": 2.28, "band_gap_eV": 0.0, "states_at_fermi_level_per_eV_per_atom": 0.47, "unenhanced_sommerfeld_coefficient_mJ_per_K2_per_mol_of_atoms": 1.1, "density_g_per_cm3": 6.56, "volume_Å3_per_atom": 21.97, "magnetic_order": "none", "dimensions_of_bonding": 3, "is_polar": false, "nearest_neighbours_Å": {"Ag–Zn": 2.62, "Sr–Ag": 3.47}, "neighbours": {"Sr": "8 Ag at 3.47 Å and 8 Zn at 3.52 Å", "Ag": "4 Zn at 2.62 Å, 1 Ag at 2.74 Å and 4 Sr at 3.47 Å", "Zn": "4 Ag at 2.62 Å, 4 Zn at 3.19 Å and 4 Sr at 3.52 Å"}, "lowest_mixture_of_other_formulas": [{"formula": "SrAg2", "space_group": "Imma", "share_of_atoms": 0.371, "formation_energy_eV_per_atom": -0.287, "structure_is_from": "the Materials Project"}, {"formula": "Sr4Zn51", "space_group": "R-3", "share_of_atoms": 0.349, "formation_energy_eV_per_atom": -0.219, "structure_is_from": "the Materials Project"}, {"formula": "Sr2Ag6Zn3", "space_group": "R-3c", "share_of_atoms": 0.279, "formation_energy_eV_per_atom": -0.226, "structure_is_by_analogy": true}], "energy_above_that_mixture_meV_per_atom": 63}, "structure": {"cell": {"a": 4.511, "c": 10.797}, "sites": [["Sr", "2a", 0, 0, 0], ["Ag", "4e", 0, 0, 0.3731], ["Zn", "4d", 0, 0.5, 0.25]], "relaxed_in": "r²SCAN", "before_relaxation": {"source": "a calculated one from the Alexandria database", "space_group": "I4/mmm", "cell": {"a": 4.406, "c": 11.668}, "sites": [["Sr", "2a", 0, 0, 0], ["Ag", "4e", 0, 0, 0.3804], ["Zn", "4d", 0, 0.5, 0.25]]}}, "notes_on_the_results": {"notes": ["Another structure of this formula, one from Alexandria in space group P4/nmm, lies 21 meV per atom below the crystal. That structure has a formation energy of −0.204 eV per atom and 21.7 Å³ per atom, and is listed with 10 atoms in its primitive cell. On its own mesh of k-points, that structure's gap is zero in r²SCAN.", "No lower state came from starting with parallel spins."]}, "run_times": {"relaxation_and_ground_state": ["The learned potential PET-MAD, first guess at the structure, which DFT may not use (5 atoms): 11 s on 4 vCPUs (AMD EPYC).", "r²SCAN single point, 5 runs (5 atoms): from 5 s (288 k-points, light settings) to 10 s (864 k-points) on 4 vCPUs (AMD EPYC), summing to 39 s.", "r²SCAN relaxation (5 atoms, 400 k-points, 6 steps): 12 s on 4 vCPUs (AMD EPYC).", "r²SCAN single point with band energies (5 atoms, 400 k-points, bands at 184 k-points): 14 s on 4 vCPUs (AMD EPYC).", "Together these used 5.1 vCPU-minutes."]}}